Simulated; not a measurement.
{"formula": "AgBiO(SeO4)", "space_group": "C2/c", "property": "effective masses", "method": {"name": "r²SCAN without spin–orbit coupling or phonons, as the bare bands' conductivity masses, averaged over each edge's carriers at 300 K", "program": "The DFT code and BoltzTraP2 26.3.1", "known_error": "Without spin–orbit coupling, masses in compounds of Tl, Pb, Bi, Po or At can be far off, and in our tests on two lead chalcogenides were about four times the measured ones or more."}, "notes": ["A carrier's mass is the harmonic mean over directions.", "The distance to the next band is the least at one k-point, among the states within 0.1 eV of the edge.", "Spin–orbit coupling on its heavy atoms can change the masses markedly.", "Coordinates of k are in the reciprocal axes of the conventional cell.", "The remaining notes are on the crystal's structure and ground state.", "r²SCAN puts Cu's and Ag's filled d levels too high, so such a compound's gap is typically 0.8 to 1.5 eV too narrow, and can close.", "With spin–orbit coupling a gap in r²SCAN is usually too narrow, so it needn't be nearer the real one than the gap without."], "structure": {"cell": {"a": 7.88, "b": 9.309, "c": 8.141, "beta": 116.94}, "sites": [["Ag", "4e", 0, 0.323, 0.25], ["Bi", "4a", 0, 0, 0], ["Se", "4e", 0, 0.6623, 0.25], ["O", "4e", 0, 0.0947, 0.25], ["O", "8f", 0.0931, 0.2374, 0.6445], ["O", "8f", 0.1621, 0.4478, 0.9007]], "relaxed_in": "r²SCAN", "starting_structure": "a calculated one from the Alexandria database"}, "values": {"electron_mass_mₑ": 0.79, "electron_masses_by_direction_mₑ": {"along b": 0.68, "at 6° from the normal to the bc plane": 0.72, "at 6° from c": 1.1}, "electron_density_of_states_mass_mₑ": 0.76, "effective_density_of_conduction_states_at_300_K_per_cm3": 1.7e+19, "conduction_bottom_at": "Γ", "distance_to_the_next_conduction_band_eV": 0.78, "hole_mass_mₑ": 0.62, "hole_masses_by_direction_mₑ": {"along c": 0.22, "normal to the bc plane": 8.2, "along b": 13}, "hole_density_of_states_mass_mₑ": 2.9, "effective_density_of_valence_states_at_300_K_per_cm3": 1.2e+20, "valence_top_at": "zone-boundary point k = (0, 1, 0)", "distance_to_the_next_valence_band_eV": 0.85}, "ground_state": {"method": "r²SCAN", "program": "dft", "energy_above_hull_meV_per_atom": 126, "magnetic_order": "none"}, "run_times": {"this_property": ["r²SCAN single point with band energies, 6 runs (16 atoms, 36 k-points): from 9 s (bands at 55 k-points) to 24 s (bands at 320 k-points) on 16 vCPUs (AMD EPYC), summing to 92 s.", "r²SCAN single point with band energies (16 atoms, 36 k-points, bands at 1 k-point): 10 s on 4 vCPUs (AMD EPYC).", "BoltzTraP2, band interpolation and Boltzmann transport (16 atoms, 3 bands, 805 irreducible k-points): 33 s on 4 vCPUs (AMD EPYC).", "Together these used 27 vCPU-minutes."]}}